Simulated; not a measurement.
{"formula": "Zr6Rh7Ga16", "space_group": "Fm-3m", "property": "relaxed structure and formation energy", "method": {"name": "r²SCAN", "program": "dft", "known_error": "On alloys and other crystals with few anions or none in our tests, it missed measured formation enthalpies by 0.05 eV per atom and volumes by 1.5% on average. Its competing phases and elements may have used one too. Put on one zero, their energies agreed within 0.13 meV per atom in nine of ten, but about one magnetic run in fifty ended in another state."}, "notes": ["A learned potential took the relaxation's first steps, and DFT finished it. No distortion of lower symmetry was looked for, except any that an order of spins or orbitals brings, so the crystal may be unstable against one.", "The hull is built from a list of measured and predicted phases of these elements, in the same method. Most of those were relaxed by a learned potential and then loosely by DFT, which in a few left the potential's cell as it was.", "In our tests the cohesive energies of 22 transition metals missed by 0.4 eV per atom on average, and a compound carries its elements' errors in proportion.", "The states at the Fermi level are averaged over about 0.1 eV.", "A label such as Rh1 counts that element's sites, in the structure's order.", "The formation energy is relative to ω-Zr (lower in r²SCAN than its usual form), fcc Rh and α-Ga.", "Our list of phases has no other structure of this formula, so none was compared."], "values": {"formation_energy_eV_per_atom": -0.712, "energy_above_hull_meV_per_atom": 40, "cohesive_energy_eV_per_atom": 4.77, "band_gap_eV": 0.0, "states_at_fermi_level_per_eV_per_atom": 0.56, "unenhanced_sommerfeld_coefficient_mJ_per_K2_per_mol_of_atoms": 1.32, "density_g_per_cm3": 8.5, "volume_Å3_per_atom": 16.06, "magnetic_order": "none", "dimensions_of_bonding": 3, "is_polar": false, "nearest_neighbours_Å": {"Rh–Ga": 2.52, "Zr–Ga": 2.75}, "neighbours": {"Zr": "8 Ga (4 at 2.75 and 4 at 3.08 Å), 4 Rh at 3.14 Å and 4 Zr at 3.43 Å", "Rh1": "8 Ga at 2.62 Å [cube]", "Rh2": "8 Ga (4 at 2.52 and 4 at 2.68 Å) and 4 Zr at 3.14 Å [icosahedron]", "Ga1": "4 Rh (1 at 2.62 and 3 at 2.68 Å), 6 Ga (3 at 2.78 and 3 at 3.03 Å) and 3 Zr at 3.08 Å", "Ga2": "3 Rh at 2.52 Å, 3 Zr at 2.75 Å and 3 Ga at 2.78 Å"}, "lowest_mixture_of_other_formulas": [{"formula": "ZrRhGa2", "space_group": "I4mm", "share_of_atoms": 0.621, "formation_energy_eV_per_atom": -0.803, "structure_is_by_analogy": true}, {"formula": "Zr2Rh3Ga9", "space_group": "Cmcm", "share_of_atoms": 0.362, "formation_energy_eV_per_atom": -0.665, "structure_is_by_analogy": true}, {"formula": "RhGa", "space_group": "Pm-3m", "share_of_atoms": 0.017, "formation_energy_eV_per_atom": -0.727, "structure_is_from": "the Materials Project"}], "energy_above_that_mixture_meV_per_atom": 40}, "structure": {"cell": {"a": 12.305}, "sites": [["Zr", "24e", 0.3028, 0, 0], ["Rh", "4a", 0, 0, 0], ["Rh", "24d", 0, 0.25, 0.25], ["Ga", "32f", 0.123, 0.123, 0.123], ["Ga", "32f", 0.3445, 0.3445, 0.3445]], "relaxed_in": "r²SCAN", "before_relaxation": {"source": "a calculated one from the Materials Project", "space_group": "Fm-3m", "cell": {"a": 12.434}, "sites": [["Zr", "24e", 0.3048, 0, 0], ["Rh", "4a", 0, 0, 0], ["Rh", "24d", 0, 0.25, 0.25], ["Ga", "32f", 0.1219, 0.1219, 0.1219], ["Ga", "32f", 0.3427, 0.3427, 0.3427]]}}, "notes_on_the_results": {"notes": ["The relaxed crystal is itself among the listed phases, one from the Materials Project, and the Materials Project or the COD lists a sample in its space group.", "No lower state came from starting with parallel or opposed spins."]}, "run_times": {"relaxation_and_ground_state": ["The learned potential PET-MAD, first guess at the structure, which DFT may not use (29 atoms): 12 s on 4 vCPUs (AMD EPYC).", "r²SCAN single point, 9 runs: from 20 s (29 atoms, 4×4×4 k-mesh, spin-polarised, light settings) to 6.5 min (58 atoms, 32 k-points, spin-polarised, light settings) on 4 vCPUs, summing to 14 min.", "r²SCAN single point, 2 runs (58 atoms, 32 k-points, spin-polarised, light settings): 38 to 95 s each on 16 vCPUs (Intel Xeon).", "r²SCAN relaxation (29 atoms, 5×5×5 k-mesh, 4 steps): 9 s on 16 vCPUs (AMD EPYC).", "r²SCAN single point with band energies (29 atoms, 5×5×5 k-mesh, bands at 29 k-points): 52 s on 4 vCPUs (Intel Xeon 6975P-C).", "Together these used 96 vCPU-minutes."]}}